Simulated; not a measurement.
{"formula": "V3Ru3Ir2", "space_group": "Pmmm", "property": "relaxed structure and formation energy", "method": {"name": "r²SCAN", "program": "dft", "known_error": "On magnetic metals in our tests, it missed measured formation enthalpies by 0.08 eV per atom and volumes by 2% on average. Its competing phases and elements may have used any of our builds. Put on one zero, their energies agreed within 0.13 meV per atom in nine of ten, but about one magnetic run in fifty ended in another state."}, "notes": ["A learned potential took the relaxation's first steps, and DFT finished it. No distortion of lower symmetry was looked for, except any that an order of spins or orbitals brings, so the crystal may be unstable against one.", "The values with spin–orbit coupling rest on a further run, with no atom moved and the spins started along c. All the others leave it out.", "The hull is built from a list of measured and predicted phases of these elements, in the same method. Most of those were relaxed by a learned potential and then loosely by DFT, which in a few left the potential's cell as it was.", "In our tests the cohesive energies of 22 transition metals missed by 0.4 eV per atom on average, and a compound carries its elements' errors in proportion.", "The states at the Fermi level are averaged over about 0.1 eV.", "A label such as V1 counts that element's sites, in the structure's order.", "The formation energy is relative to bcc V, hcp Ru and fcc Ir.", "Our list of phases has no other structure of this formula, so none was compared."], "caution": "Some of these results are doubtful; see the notes after them.", "structure": {"cell": {"a": 3.656, "b": 3.814, "c": 7.817}, "sites": [["V", "1a", 0, 0, 0], ["V", "2r", 0, 0.5, 0.2656], ["Ru", "1c", 0, 0, 0.5], ["Ru", "1f", 0.5, 0.5, 0], ["Ru", "1h", 0.5, 0.5, 0.5], ["Ir", "2s", 0.5, 0, 0.2503]], "relaxed_in": "r²SCAN", "before_relaxation": {"source": "a calculated one from the Alexandria database", "space_group": "Pmmm", "cell": {"a": 3.692, "b": 3.838, "c": 7.871}, "sites": [["V", "1a", 0, 0, 0], ["V", "2r", 0, 0.5, 0.2655], ["Ru", "1c", 0, 0, 0.5], ["Ru", "1f", 0.5, 0.5, 0], ["Ru", "1h", 0.5, 0.5, 0.5], ["Ir", "2s", 0.5, 0, 0.2496]]}}, "values": {"formation_energy_eV_per_atom": -0.33, "energy_above_hull_meV_per_atom": 76, "cohesive_energy_eV_per_atom": 6.22, "band_gap_eV": 0.0, "states_at_fermi_level_per_eV_per_atom": 0.89, "unenhanced_sommerfeld_coefficient_mJ_per_K2_per_mol_of_atoms": 2.09, "density_g_per_cm3": 12.8, "volume_Å3_per_atom": 13.63, "magnetic_order": "antiferromagnetic", "kind_of_order_is_decided_in_this_method": false, "net_moment_μB_per_formula_unit": 0.0, "formation_energy_with_spin_orbit_eV_per_atom": -0.333, "band_gap_with_spin_orbit_eV": 0.0, "states_at_fermi_level_with_spin_orbit_per_eV_per_atom": 0.89, "dimensions_of_bonding": 3, "is_polar": false, "nearest_neighbours_Å": {"V–Ru": 2.59, "Ru–Ru": 2.64, "V–Ir": 2.64}, "neighbours": {"V1": "4 Ru at 2.64 Å, 4 Ir at 2.68 Å and 4 V at 2.82 Å [cuboctahedron]", "V2": "6 Ru (2 at 2.59, 2 at 2.64 and 2 at 2.77 Å), 4 Ir at 2.64 Å and 2 V at 2.82 Å [cuboctahedron]", "Ru1": "4 Ru at 2.64 Å, 4 V at 2.64 Å and 4 Ir at 2.67 Å [cuboctahedron]", "Ru2": "8 V (4 at 2.64 and 4 at 2.77 Å) and 4 Ir at 2.73 Å [cuboctahedron]", "Ru3": "4 V at 2.59 Å, 4 Ru at 2.64 Å and 4 Ir at 2.73 Å [cuboctahedron]", "Ir": "6 V (4 at 2.64 and 2 at 2.68 Å) and 6 Ru (2 at 2.67 and 4 at 2.73 Å) [cuboctahedron]"}, "shortest_distances_of_other_pairs_Å": {"Ir–Ir": 3.66}, "lowest_mixture_of_other_formulas": [{"formula": "V3Ru5", "space_group": "Pbam", "share_of_atoms": 0.6, "formation_energy_eV_per_atom": -0.29, "structure_is_by_analogy": true}, {"formula": "VIr", "space_group": "Cmmm", "share_of_atoms": 0.2, "formation_energy_eV_per_atom": -0.605, "structure_is_from": "the Materials Project"}, {"formula": "VIr3", "space_group": "P6_3/mmc", "share_of_atoms": 0.2, "formation_energy_eV_per_atom": -0.554, "structure_is_from": "the Materials Project"}], "energy_above_that_mixture_meV_per_atom": 76}, "notes_on_the_results": {"notes": ["The VIr₃ in the mixture lies 19 meV per atom below a measured form, which is in space group Pm-3m (COD 1538096).", "The magnetic order is undecided, since the lowest states are too close to rank with confidence. DFT often gives a metal weak moments that the real one lacks, so this one's may not be real."]}, "run_times": {"relaxation_and_ground_state": ["The learned potential PET-OMat, first guess at the structure, which DFT may not use (8 atoms): 8 s on 4 vCPUs (Intel Xeon).", "r²SCAN single point, 12 runs (8 atoms): from 10 s (294 k-points, light settings) to 60 s (294 k-points, spin-polarised, light settings) on 4 vCPUs (Intel Xeon), summing to 5.9 min.", "r²SCAN single point, 19 runs (spin-polarised): from 9 s (16 atoms, 150 k-points, light settings) to 63 s (16 atoms, 160 k-points, light settings) on 16 vCPUs, summing to 6.6 min.", "r²SCAN relaxation, 6 runs: from 7 s (8 atoms, 360 k-points, 5 steps) to 69 s (8 atoms, 800 k-points, spin-polarised, 5 steps) on 16 vCPUs, summing to 3.1 min.", "r²SCAN single point with band energies (16 atoms, 400 k-points, bands at 187 k-points, spin-polarised): 39 s on 16 vCPUs (AMD EPYC).", "r²SCAN single point with density of states (16 atoms, 108 k-points, 864-point k-mesh for the density of states, spin-polarised): 41 s on 16 vCPUs (Intel Xeon).", "r²SCAN+SOC single point with density of states (16 atoms, 108 k-points, 864-point k-mesh for the density of states): 76 s on 16 vCPUs (AMD EPYC).", "Together these used 3.7 vCPU-hours."]}}